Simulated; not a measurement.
{"formula": "K2Te3", "space_group": "Pnma", "property": "point defect", "of": {"defect": "K vacancy"}, "method": {"name": "HSE06 supercell at one k-point, with the atoms held where r²SCAN+rVV10 left them after a search in PBEsol, and corrected for its size", "program": "VASP 6.6.1, with our DFT code for the band gap and the permittivities, and pydefect 0.10.1 for the correction"}, "notes": ["Charges from +3 to −1 were calculated, in a supercell of 60 atoms whose images lie 10.1 Å apart. There, at one mean-value k-point, away from Γ, VASP relaxed eight defect structures with PBEsol, and then, with r²SCAN+rVV10, the best at each charge that the defect held. A relaxation stops, often at its first step in the second functional, once it is predicted to gain under 4 meV more in the first or 8 meV in the second, and that gain is counted. One that runs out of steps may have up to 50 meV left. The size correction (after Kumagai and Oba) uses a static permittivity of 5 to 20 by axis.", "The remaining notes are on the crystal's structure and ground state.", "Without spin–orbit coupling, a narrow gap in r²SCAN+rVV10 of a compound of Sb, Te, Hg or Tl can be too wide as well as too narrow."], "caution": "Some of these results are doubtful; see the notes after them.", "structure": {"cell": {"a": 15.983, "b": 10.077, "c": 4.569}, "sites": [["K", "8d", 0.1232, 0.0296, 0.2199], ["Te", "4c", 0.0169, 0.25, 0.696], ["Te", "4c", 0.2392, 0.25, 0.7915], ["Te", "4c", 0.3767, 0.25, 0.1882]], "relaxed_in": "r²SCAN+rVV10", "starting_structure": "a measured one from the Crystallography Open Database"}, "values": {"host_band_gap_eV": 1.26, "stable_charges": [0, -1], "transition_levels": [{"charges": "0/-1", "above_valence_band_eV": null, "below_conduction_band_eV": null}]}, "ground_state": {"method": "r²SCAN+rVV10", "program": "our DFT code", "energy_above_hull_meV_per_atom": 0, "magnetic_order": "none"}, "notes_on_the_results": {"notes": ["VASP then ran HSE06 on two of the defect's structures and on the perfect cell, with the atoms held. Those are the states that were stable in r²SCAN or might become so, and the hybrid hasn't tested any other charge. The valence-band top is the perfect cell's highest level, moved by r²SCAN's step from its k-point to the true top, and the gap of 1.3 eV is HSE06's by our DFT code. These values leave out spin–orbit coupling, which narrows the ground state's gap by 0.02 eV.", "A carrier is widely spread in the hybrid. In so small a cell its exchange with itself and the size correction then make its level too deep, so that isn't settled. In our tests such acceptors came out 0.15 to 0.35 eV deeper than measured.", "As the Fermi level rises through the gap, the defect's charge goes from 0 to −1. (0/−1) isn't settled, and came out 0.21 eV above the valence-band top and 1.06 eV below the conduction-band bottom. No positive state was found to be stable in the gap.", "Counting from the valence-band top, the study from r²SCAN+rVV10's energies, in the same gap, has (0/−1) not settled.", "At a charge of 0, with one unpaired electron and 34% of the atoms' spin on six Te, its 8 nearest Te (at first 3.49 to 3.90 Å away) move by under 0.05 Å on average. At a charge of −1, its 8 nearest Te (at first 3.49 to 3.90 Å away) move by under 0.05 Å on average.", "At a charge of 0 a carrier has a wide orbital, which in so small a cell gains up to 0.06 eV too much by exchange with itself, so it may be bound that much less. At a charge of 0 the structure wasn't relaxed in the hybrid, and may spread the hole too far in so polar a crystal, so its level may be deeper.", "The remaining notes are on the crystal's structure and ground state.", "Learned potentials relaxed some other structures of this formula and put them higher, and DFT didn't calculate them, so one may still be lower."], "on_the_method": {"known_error": "This sort of defect wasn't checked systematically, but donors' levels deeper than 0.1 eV were 0.3 eV from measured ones on average, and anion vacancies' 0.5 eV."}}, "run_times": {"this_property": ["Our DFT code, r²SCAN single point, 2 runs (20 atoms): 26 s (60 k-points) and 32 s (16 k-points) on 4 vCPUs.", "Our DFT code, r²SCAN single point with band energies, 2 runs (20 atoms, 36 k-points): 34 s (bands at 26 k-points) and 93 s (bands at 73 k-points) on 4 vCPUs (Intel Xeon 6975P-C).", "Our DFT code, HSE06 single point with band energies (20 atoms, 20 k-points, bands at 4 k-points): 6.3 min on 32 vCPUs (Intel Xeon).", "Our DFT code, r²SCAN single point with band energies (20 atoms, 32 k-points, bands at 4 k-points): 49 s on 4 vCPUs (Intel Xeon Platinum 8488C).", "Our DFT code, r²SCAN DFPT Γ-point phonons, permittivity and Born charges with their ground state (20 atoms, 36 k-points, 312-point k-mesh for the density and further k-points of its own for the field's response): 23 s on one H100 GPU.", "pydefect, finite-size charge corrections, 15 runs: 2 to 4 s each on 4 vCPUs (AMD EPYC), summing to 37 s.", "Its runs, timed or not, include those on the perfect crystal, and the semilocal search for the defect's structures."]}}